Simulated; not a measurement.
{"formula": "ZnAlAsSe", "space_group": "R3m", "property": "point defect", "of": {"defect": "Si on Al's site"}, "method": {"name": "r²SCAN supercell at one k-point, searched from several starting structures in PBEsol, corrected for its size, and set against HSE06's band edges", "program": "VASP 6.6.1, with our DFT code for the band edges and the permittivity, and pydefect 0.10.1 for the correction", "known_error": "Twenty donors' levels were 0.15 eV from measured ones on average, but the seven deeper than 0.1 eV were 0.4 off and the worst 1.4; formation energies were 0.5 eV off for Schottky and Frenkel pairs, nearly all in halides, and a like calculation of neutral oxygen vacancies was 0.8 eV off."}, "notes": ["The remaining notes are on the crystal's structure and ground state.", "The gap in r²SCAN is typically 20 to 30% too narrow, by our tests."], "caution": "Some of these results are doubtful; see the notes after them.", "structure": {"cell": {"a": 4.011, "c": 19.629}, "sites": [["Zn", "3a", 0, 0, 0], ["Al", "3a", 0, 0, 0.496], ["As", "3a", 0, 0, 0.1234], ["Se", "3a", 0, 0, 0.6205]], "relaxed_in": "r²SCAN", "starting_structure": "a calculated one, made by putting other elements into a structure from the Materials Project or the Crystallography Open Database and relaxing it with the learned potential PET-OMat"}, "values": {"host_band_gap_eV": 2.42, "stable_charges": [1, 0], "further_charges_may_be_stable": true, "transition_levels": [{"charges": "+1/0", "above_valence_band_eV": null, "below_conduction_band_eV": null}], "formation_energy_with_fermi_level_at_valence_band_top_eV": {"+1": -0.73, "0": null, "-1": 4.12}, "formation_energy_with_fermi_level_in_mid_gap_eV": 0.48, "growth_for_these_energies": {"favours_the_defect": "most", "chemical_potentials_from_elements_at_0_K_eV": {"Si": 0.0, "Al": -1.0}, "in_equilibrium_with": ["solid ZnSe from the Materials Project", "solid SiAs (structure by analogy)"]}, "unpaired_electrons": {"+1": 0, "0": 1}}, "ground_state": {"method": "r²SCAN", "program": "our DFT code", "energy_above_hull_meV_per_atom": 1, "magnetic_order": "none"}, "notes_on_the_results": {"notes": ["Charges from +1 to −3 were calculated, in a supercell of 48 atoms whose images lie 10.6 Å apart. There, at one mean-value k-point, away from Γ, VASP relaxed 17 defect structures with PBEsol, and then, with r²SCAN, the best at each charge that the defect held. A relaxation stops, often at its first step in the second functional, once it is predicted to gain under 4 meV more in the first or 8 meV in the second, and that gain is counted. One that runs out of steps may have up to 50 meV left. The size correction (after Kumagai and Oba) uses a static permittivity of 10.0.", "Aligned by the mean electrostatic potential, HSE06's valence-band top lies 0.25 eV below r²SCAN's, and its conduction-band bottom 0.17 eV above r²SCAN's, whose gap is 2.00 eV with the supercell's settings. Unless it is said below, a deep level stays put while those edges move, so its depth changes by that edge's shift.", "It isn't known whether the defect can turn negative.", "At a charge of +1, it has 1 Se at 2.37 Å and 3 As at 2.38 Å, where Al had 3 As at 2.44 Å and 1 Se at 2.44 Å. At a charge of 0 the defect has the localised electron. 29% of its orbital is on one Si, with 22% on one Se and 16% in all on two As nearby. The Si's bond to Se, of 2.37 Å, lengthens by 0.24 Å, and its 3 bonds to As, of 2.38 Å, lengthen by 0.05 Å.", "At a charge of −1 it or the atoms near it can rearrange, but the best such structure that was found misses being stable by 0.18 eV where it comes nearest: it has 2 As at 2.40 Å, 1 Se at 2.44 Å and 1 Al at 2.88 Å, where Al had 3 As at 2.44 Å and 1 Se at 2.44 Å (of which 1 As is now 3.65 Å away), and lies 1.4 Å off the site.", "These energies put the crystal 1 meV per atom above its competing phases of other formulas, which is within the functional's error, so it is taken as level with them, which narrows the chemical potentials' range or fixes them.", "The following capture's numbers are only for information, and aren't settled, since the energy of one of its two charges isn't. At a charge of 0 the defect can capture a hole from the valence-band top, which frees 2.25 eV. The atoms then move, by 3.6 amu^½ Å in mass-weighted distance, and give 0.48 eV to phonons, so the emission peaks at 1.78 eV. Of that relaxation, 0.07 eV is the correction for the cell's size, mostly for the ions' polarisation beyond it. The motion and its forces are only those within the cell. By the forces that set off that motion, the phonons' mean energy is 22 meV, and so the Huang–Rhys factor is 22. That makes the band 0.24 eV wide at half its height in the cold, and 0.38 eV at 300 K. The two states' parabolas cross 1.7 eV up, which is the classical barrier to capture without light. Any error in HSE06's gap passes into these energies.", "At a charge of 0 the electron is loosely trapped. In our tests such ones came out up to 1.1 eV deeper than in HSE06, so that charge's energy and levels aren't settled.", "These numbers aren't settled, and are only for information. With the Fermi level at the valence-band top, the formation energy came out at 1.52 eV at a charge of 0 and 11.05 eV at −3. A localised carrier's energy is from an orbital of the distorted cell without it, and moves with its band edge from r²SCAN to HSE06. Counted from the valence-band top, the runs put the level (+1/0) at 2.25 eV.", "With the Fermi level at the valence-band top, the formation energy is 7.44 eV at a charge of −2. By these runs that charge is never stable, and in a larger cell the defect may not keep it.", "With the Fermi level less than 0.73 eV above the valence-band top its energy is below zero, so it would form until it had pushed the Fermi level back.", "Only the nearest neighbours are listed, so longer bonds may be left out. HSE06 often makes so wide a gap too narrow, by a few tenths of an eV or, in the widest, by over 2 eV, so levels may lie further from one edge or both than is given, and one just inside the true gap may be missed. The edges' error also passes into the formation energies of charged states, and of those with a shallow or localised carrier."]}, "run_times": {"this_property": ["Our DFT code, r²SCAN single point (4 atoms, 108 k-points): 3 s on 4 vCPUs (AMD EPYC 9R45).", "Our DFT code, HSE06 single point (4 atoms, 108 k-points): 9 s on 16 vCPUs (AMD EPYC).", "Our DFT code, r²SCAN single point with band energies (4 atoms, 196 k-points, bands at 4 k-points): 8 s on 4 vCPUs (AMD EPYC).", "Our DFT code, r²SCAN DFPT Γ-point phonons, permittivity and Born charges with their ground state (4 atoms, 196 k-points, further k-points of its own for the field's response): 57 s on 4 vCPUs (Intel Xeon 6975P-C).", "pydefect, finite-size charge corrections, 21 runs: 2 to 3 s each on 4 vCPUs (AMD EPYC), summing to 52 s.", "Its runs, timed or not, include those on the perfect crystal, and any on an element, but not those behind its hull of competing phases."]}}